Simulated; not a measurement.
{"formula": "BaCl2", "space_group": "Pnma", "property": "refractive index and optical absorption", "method": {"name": "r²SCAN+rVV10 by independent particles, moved to HSE06's gap, without excitons, local fields, phonons or spin–orbit coupling", "program": "dft", "known_error": "In our tests on 54 crystals with direct gaps over 1.2 eV, it missed the refractive index measured below the gap by 3% on average, while Abbe numbers were about a quarter too high, and absorption near the edge was often only half the measured."}, "notes": ["The onsets rest on HSE06's gap, which is too narrow in such halides, and leave out excitons, which lower a real edge and so take back part of that error. In our tests on five, that gap lay from 1.5 eV under the measured edge of absorption to 0.3 above it.", "The remaining notes are on the crystal's structure and ground state.", "The gap of a halide in r²SCAN+rVV10 is typically 25 to 35% too narrow, by our tests."], "structure": {"cell": {"a": 7.823, "b": 4.704, "c": 9.423}, "sites": [["Ba", "4c", 0.2486, 0.25, 0.1195], ["Cl", "4c", 0.0306, 0.25, 0.8284], ["Cl", "4c", 0.1435, 0.25, 0.4315]], "relaxed_in": "r²SCAN+rVV10", "starting_structure": "a measured one from the Crystallography Open Database"}, "values": {"refractive_index_at_long_wavelengths": 1.78, "electronic_permittivity": 3.16, "refractive_index_at_589_nm": 1.8, "refractive_index_at_589_nm_by_polarisation": {"along a": 1.8, "along b": 1.8, "along c": 1.81}, "birefringence_at_long_wavelengths": 0.012, "birefringence_at_589_nm": 0.013, "abbe_number": 46, "onset_of_direct_absorption_at_1_per_μm_eV": 6.94, "onset_above_band_gap_eV": 0.65, "onset_of_direct_absorption_at_10_per_μm_eV": 7.33, "direct_absorption_at_589_nm_per_μm": 0, "efficiency_of_an_ideal_solar_cell_0.5_μm_thick_by_direct_absorption_percent": 0.0}, "measured": ["Measured: refractive index 1.73 (α, at 589 nm).", "Measured: refractive index 1.736 (α)."], "ground_state": {"method": "r²SCAN+rVV10", "program": "dft", "energy_above_hull_meV_per_atom": 0, "magnetic_order": "none"}, "notes_on_the_results": {"notes": ["Every transition is moved up by 0.85 eV, which makes the least direct gap 6.29 eV, as in HSE06. That is also its band gap.", "The transition across r²SCAN+rVV10's least direct gap, at Γ, is forbidden or nearly so: its Kane energy 2|p|²/m is under 0.01 eV. The first transition at that point whose mean Kane energy is 1 eV or more lies 0.68 eV higher.", "Direct absorption that is under 1 per μm, but can still matter in a thick piece, begins at the least direct gap of 6.29 eV.", "The polarisations' onsets lie close together: their spread, from where one reaches 1 per μm to where all do, is 0.02 eV.", "Up to 13 eV, the mean ε₂, smoothed by 0.1 eV, has peaks of 7.0 at 8.7 eV and 3.1 at 11.8 eV."]}, "run_times": {"this_property": ["HSE06 single point with band energies (12 atoms, 16 k-points, bands at 5 k-points): 19 s on 16 vCPUs (AMD EPYC).", "r²SCAN+rVV10 single point with independent-particle optics, 2 runs (12 atoms, 54 k-points): 19 s (1 k-point for the optics, 55 empty bands) and 13 min (82 empty bands, k·p interpolation between the k-points) on 4 vCPUs (AMD EPYC).", "Together these used 56 vCPU-minutes."]}}